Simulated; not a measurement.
{"formula": "Hf6ZnGa", "space_group": "P4/mmm", "property": "orbital make-up of the electronic states", "method": {"name": "r²SCAN, with Löwdin's projections of the states", "program": "our DFT code", "known_error": "In our tests on 61 crystals, our DFT code and VASP agreed within 0.05 eV on a centre and 1 point on a share nine times in ten, but another choice of orbitals often changes a share by 10 to 60% of itself, and typically moves a centre by 0.1 eV, or by 0.3 for an early metal's d and 0.7 for a metal's p."}, "notes": ["Our DFT code projects the states on free atoms' orbitals, made orthogonal by Löwdin's method, and our own script averages over energy, so counts and shares are approximate.", "A shell's centre is the mean energy of the middle 80% of its filled states, over all its element's atoms, and its marks are the means around their 10% and 90% points. Its count includes its share of the bonds, so a formally empty shell has one too.", "In our tests against measurement (in arXiv:1505.05245 and arXiv:2007.11150), r²SCAN put the d states of Zn and Cd 1.6 to 3.2 eV too high.", "Energies are from the Fermi level, and states are counted down to −17 eV. A shell may have gaps between its marks, so its centre is a mean and needn't be a level. Weight in a distant band can pull a mark far out, and the centre too.", "Densities of states are of both spins, and are converged to about 5%, except beside narrow peaks and in dips. Those at the Fermi level are averaged over about 0.1 eV, so beside a steep edge they take in its tail.", "The rest of the states lies in shells that aren't named, such as most elements' outer s, or in no orbital, as between the atoms. Most metals' empty p shells aren't projected on, so their neighbours' counts and shares take in part of that weight.", "These states are calculated without spin–orbit coupling, which would split Hf 5d."], "structure": {"cell": {"a": 4.291, "c": 8.573}, "sites": [["Hf", "1a", 0, 0, 0], ["Hf", "1b", 0, 0, 0.5], ["Hf", "4i", 0, 0.5, 0.2501], ["Zn", "1c", 0.5, 0.5, 0], ["Ga", "1d", 0.5, 0.5, 0.5]], "relaxed_in": "r²SCAN", "starting_structure": "a guess, made by putting other elements into a known structure and scaling its cell"}, "values": {"filled_shells": {"Hf 5d": {"electrons_per_atom": 3.2, "centre_eV": -1.67, "lower_mark_eV": -4.3, "upper_mark_eV": -0.3}, "Zn 3d": {"electrons_per_atom": 9.9, "centre_eV": -6.98, "lower_mark_eV": -7.0, "upper_mark_eV": -6.9}, "Ga 4s": {"electrons_per_atom": 1.1, "centre_eV": -7.03, "lower_mark_eV": -8.3, "upper_mark_eV": -4.4}, "Ga 4p": {"electrons_per_atom": 2.5, "centre_eV": -2.69, "lower_mark_eV": -5.0, "upper_mark_eV": -1.0}}, "states_at_the_fermi_level_per_eV_per_atom": 0.86, "mean_states_per_eV_per_atom_in_ranges_from_the_fermi_level": {"−1.5 to 0 eV": 0.92, "−0.3 to 0 eV": 0.64, "0 to 0.3 eV": 0.67, "0 to 1.5 eV": 0.88}, "shares_at_the_fermi_level_percent": {"Hf 5d": 85, "Ga 4p": 3, "the rest": 12}, "states_at_the_fermi_level_per_eV_per_atom_of_its_element": {"Hf 5d": 0.97, "Zn 3d": 0.019, "Ga 4s": 0.015, "Ga 4p": 0.17}}, "ground_state": {"method": "r²SCAN", "program": "our DFT code", "energy_above_hull_meV_per_atom": 84, "magnetic_order": "none"}, "notes_on_the_results": {"notes": ["Within 1.5 eV of the Fermi level the density of states, per eV and atom and averaged over about 0.1 eV, is highest (1.40) at +1.10 eV. It stays above half of that from +0.58 to +1.33 eV. Within 1.5 eV of the Fermi level it is lowest (0.33) at the upper end of that range."]}, "run_times": {"this_property": ["Our DFT code, r²SCAN single point with density of states (8 atoms, 256 k-points, 1,800-point k-mesh for the density of states): 1.8 min on 4 vCPUs (Intel Xeon)."]}}